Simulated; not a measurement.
{"formula": "BaC8", "space_group": "P6/mmm", "property": "relaxed structure and formation energy", "method": {"name": "r²SCAN", "program": "dft", "known_error": "On alloys and other crystals with few anions or none in our tests, it missed measured formation enthalpies by 0.05 eV per atom and volumes by 1.5% on average. Its competing phases and elements may have used any of our builds. Put on one zero, their energies agreed within 0.13 meV per atom in nine of ten, but about one magnetic run in fifty ended in another state."}, "notes": ["A learned potential took the relaxation's first steps, and DFT finished it. No distortion of lower symmetry was looked for, except any that an order of spins or orbitals brings, so the crystal may be unstable against one.", "The hull is built from a list of measured and predicted phases of these elements, in the same method. Most of those were relaxed by a learned potential and then loosely by DFT, which in a few left the potential's cell as it was.", "The states at the Fermi level are averaged over about 0.1 eV.", "A label such as C1 counts that element's sites, in the structure's order.", "The formation energy is relative to bcc Ba and graphite."], "values": {"formation_energy_eV_per_atom": -0.104, "energy_above_hull_meV_per_atom": 8, "cohesive_energy_eV_per_atom": 7.1, "band_gap_eV": 0.0, "states_at_fermi_level_per_eV_per_atom": 0.21, "unenhanced_sommerfeld_coefficient_mJ_per_K2_per_mol_of_atoms": 0.5, "density_g_per_cm3": 3.44, "volume_Å3_per_atom": 12.52, "magnetic_order": "none", "dimensions_of_bonding": 3, "is_polar": false, "nearest_neighbours_Å": {"C–C": 1.43, "Ba–C": 3.0}, "neighbours": {"Ba": "12 C at 3.00 Å", "C1": "3 C at 1.43 Å", "C2": "3 C (1 at 1.43 and 2 at 1.44 Å) and 2 Ba at 3.00 Å"}, "lowest_mixture_of_other_formulas": [{"formula": "BaC6", "space_group": "P6_3/mmc", "share_of_atoms": 0.778, "formation_energy_eV_per_atom": -0.142, "structure_is_from": "the Materials Project"}, {"formula": "C", "share_of_atoms": 0.222}], "energy_above_that_mixture_meV_per_atom": 6}, "structure": {"cell": {"a": 4.97, "c": 5.267}, "sites": [["Ba", "1a", 0, 0, 0], ["C", "2d", "1/3", "2/3", 0.5], ["C", "6m", 0.1669, 0.3338, 0.5]], "relaxed_in": "r²SCAN", "before_relaxation": {"source": "a calculated one, made by putting other elements into a structure from the Materials Project or the Crystallography Open Database and relaxing it with the learned potential PET-OMat", "space_group": "P6/mmm", "cell": {"a": 4.997, "c": 5.258}, "sites": [["Ba", "1a", 0, 0, 0], ["C", "2d", "1/3", "2/3", 0.5], ["C", "6m", 0.1675, 0.335, 0.5]]}}, "notes_on_the_results": {"notes": ["Through its 12 C, Ba shares faces with 2 Ba.", "The crystal lies 8 meV per atom above another structure of this formula, one from OQMD in space group Fddd. That structure has a formation energy of −0.112 eV per atom and 12.3 Å³ per atom, and is listed with 18 atoms in its primitive cell. On its own mesh of k-points, that structure's gap is zero in r²SCAN.", "No moments survive from a start with parallel spins.", "Its electrons could fill whole bands, but these overlap the next by at least 1.59 eV."]}, "run_times": {"relaxation_and_ground_state": ["The learned potential PET-MAD, first guess at the structure, which DFT may not use (9 atoms): 13 s on 4 vCPUs (AMD EPYC).", "r²SCAN single point, 4 runs (9 atoms): from 6 s (7×7×7 k-mesh, light settings) to 11 s (10×10×10 k-mesh) on 4 vCPUs (AMD EPYC), summing to 35 s.", "r²SCAN relaxation (9 atoms, 448 k-points, 5 steps): 11 s on 4 vCPUs (AMD EPYC).", "r²SCAN single point with band energies (9 atoms, 8×8×8 k-mesh, bands at 171 k-points): 11 s on 4 vCPUs (AMD EPYC).", "Together these used 4.7 vCPU-minutes."]}}